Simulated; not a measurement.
{"formula": "BiInS", "space_group": "C2/m", "property": "dielectric response", "method": {"name": "r²SCAN perturbation theory for the field, and r²SCAN+rVV10 finite displacements for the vibrations, at 0 K", "program": "dft", "known_error": "In our tests of r²SCAN on salts of Pb or Bi, without spin–orbit coupling, the static permittivity was typically 17% from the measured one and up to 68% (12 crystals), and the electronic permittivity was typically 26% too low where it was over 10 (6 crystals)."}, "notes": ["The indices and the reflectance, at normal incidence, hold well below the gap and above the vibrations, and the polarisability is by Clausius and Mossotti's relation. A single permittivity is a mean over directions, and the single index and the reflectance follow from the mean electronic permittivity. The principal indices are listed lowest first, and the birefringence is their spread.", "Tensors have x along a and y in the plane of a and b, and a Born tensor is that of the atom at its site's listed position, with a row for each direction of the field.", "The listed frequencies are harmonic, at Γ and transverse, with each degenerate set given once. Stability away from Γ wasn't calculated.", "The remaining notes are on the crystal's structure and ground state.", "The ground state's two gaps alone don't show whether spin–orbit coupling has inverted the bands.", "Without spin–orbit coupling, the gap in r²SCAN+rVV10 of a compound of Pb, Bi or Po can be far wider than the real one, as it is in PbTe and Bi₂Te₃.", "With spin–orbit coupling a gap in r²SCAN+rVV10 is usually too narrow, unless the bands are inverted, so it needn't be nearer the real one than the gap without."], "caution": "Some of these results are doubtful; see the notes after them.", "structure": {"cell": {"a": 12.484, "b": 4.084, "c": 7.803, "beta": 115.59}, "sites": [["Bi", "4i", 0.1512, 0, 0.4435], ["In", "4i", 0.1706, 0, 0.0924], ["S", "4i", 0.3873, 0, 0.1292]], "relaxed_in": "r²SCAN+rVV10", "starting_structure": "a calculated one from the Alexandria database"}, "values": {"static_permittivity": 13.8, "electronic_permittivity": 10.1, "ionic_permittivity": 3.77, "refractive_index": 3.17, "principal_refractive_indices": [2.79, 3.314, 3.382], "birefringence": 0.592, "reflectance_below_the_gap": 0.271, "electronic_polarisability_Å3_per_formula_unit": 16.1, "static_permittivity_tensor": [[10.8, 0, -1.7], [0, 16.1, 0], [-1.7, 0, 14.6]], "electronic_permittivity_tensor": [[7.82, 0, -0.33], [0, 11.4, 0], [-0.33, 0, 10.9]], "born_charges_e": [{"site": "Bi", "mean": 0.19, "tensor": [[0.35, 0, 0.16], [0, 0.31, 0], [0.25, 0, -0.08]]}, {"site": "In", "mean": 2.63, "tensor": [[2.13, 0, -0.28], [0, 3.01, 0], [-1.21, 0, 2.74]]}, {"site": "S", "mean": -2.82, "tensor": [[-2.48, 0, 0.11], [0, -3.32, 0], [0.95, 0, -2.67]]}], "infrared_active_frequencies_cm-1": [41, 49, 136, 214, 223, 251], "permittivity_that_each_adds": [0.01, 0.15, 0.05, 1.45, 1.56, 0.55], "other_optical_frequencies_cm-1": [67, 78, 79, 108, 129, 162, 225, 248, 266], "highest_polar_longitudinal_frequency_cm-1": 273}, "ground_state": {"method": "r²SCAN+rVV10", "program": "dft", "energy_above_hull_meV_per_atom": 50, "magnetic_order": "none"}, "notes_on_the_results": {"notes": ["Light that passes straight through the layers has indices of 3.239 and 3.382, which differ by 0.143.", "Of the 3.77 that the ions add to the mean permittivity, 1.56 comes from the vibration at 223 cm⁻¹ (kinetic energy 81% S and 19% In), 1.45 from that at 214 cm⁻¹ (72% S and 27% In) and 0.55 from that at 251 cm⁻¹ (74% S and 25% In). The lowest vibration that adds 0.1 or more is at 49 cm⁻¹ (46% In, 41% Bi and 12% S), and adds 0.15. The polar vibrations' mean frequency, weighted by what each adds and taken over inverse squares, is 165 cm⁻¹.", "The lowest optical vibration's kinetic energy is 48% In, 41% Bi and 10% S, and the highest one's 85% S and 15% In.", "Spin–orbit coupling more than halves the gap in r²SCAN+rVV10, so these values, which leave it out, may be far off.", "With so narrow a gap the electronic permittivity can be far off.", "The structure's symmetry forbids piezoelectricity.", "The remaining notes are on the crystal's structure and ground state.", "The crystal lies 50 meV per atom above another structure of this formula, one built by analogy with a form of BiInTe, in space group Pnma."]}, "run_times": {"this_property": ["r²SCAN+rVV10 finite-difference Γ-point phonons with their ground state (6 atoms, 240 k-points): 4.6 min on 16 vCPUs (Intel Xeon).", "r²SCAN DFPT permittivity and Born charges with their ground state (6 atoms, 240 k-points, 2,000-point k-mesh for the field's response in a reduced basis): 12 min on 16 vCPUs (Intel Xeon).", "Together these used 4.3 vCPU-hours."]}}